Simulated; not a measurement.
{"formula": "Ca13Sc6F43", "space_group": "R3", "property": "relaxed structure and formation energy", "method": {"name": "r²SCAN", "program": "dft", "known_error": "On oxides and halides in our tests, it missed measured formation enthalpies by 0.07 eV per atom and volumes by 1% on average. Its competing phases and elements may have used any of our builds. Put on one zero, their energies agreed within 0.13 meV per atom in nine of ten, but about one magnetic run in fifty ended in another state."}, "notes": ["A learned potential took the relaxation's first steps, and DFT finished it. No distortion of lower symmetry was looked for, except any that an order of spins or orbitals brings, so the crystal may be unstable against one.", "The hull is built from a list of measured and predicted phases of these elements, in the same method. Most of those were relaxed by a learned potential and then loosely by DFT, which in a few left the potential's cell as it was.", "In our tests the cohesive energies of 22 transition metals missed by 0.4 eV per atom on average, and a compound carries its elements' errors in proportion.", "A label such as Ca1 counts that element's sites, in the structure's order.", "The formation energy is relative to fcc Ca, hcp Sc (ferromagnetic in r²SCAN, unlike the real metal; the moments lower that metal by about 40 meV per Sc atom) and F₂ molecules.", "Our list of phases has no other structure of this formula, so none was compared.", "r²SCAN can choose the wrong magnetic order, or give one to a crystal that really has none."], "caution": "Some of these results are doubtful; see the notes after them.", "structure": {"cell": {"a": 16.482, "c": 9.395}, "sites": [["Ca", "3a", 0, 0, 0], ["Ca", "9b", 0.0321, 0.7644, 0.3166], ["Ca", "9b", 0.0692, 0.5065, 0.6411], ["Ca", "9b", 0.0975, 0.398, 0.2973], ["Ca", "9b", 0.1741, 0.7697, 0.6402], ["Sc", "9b", 0.0167, 0.8701, 0.6461], ["Sc", "9b", 0.1411, 0.0161, 0.3036], ["F", "3a", 0, 0, 0.4273], ["F", "9b", 0.0128, 0.909, 0.2229], ["F", "9b", 0.0173, 0.88, 0.8853], ["F", "9b", 0.0308, 0.7509, 0.5694], ["F", "9b", 0.0374, 0.756, 0.0613], ["F", "9b", 0.0692, 0.5025, 0.8882], ["F", "9b", 0.0713, 0.5167, 0.3917], ["F", "9b", 0.0817, 0.1899, 0.468], ["F", "9b", 0.0879, 0.3841, 0.5505], ["F", "9b", 0.0874, 0.3899, 0.0453], ["F", "9b", 0.1033, 0.0124, 0.6943], ["F", "9b", 0.1456, 0.0179, 0.063], ["F", "9b", 0.169, 0.7655, 0.3935], ["F", "9b", 0.1895, 0.1129, 0.4712], ["F", "9b", 0.1829, 0.7778, 0.889]], "relaxed_in": "r²SCAN", "before_relaxation": {"source": "a guess, made by putting other elements into another crystal's structure, and relaxing or resizing it with learned potentials", "space_group": "R3", "cell": {"a": 16.518, "c": 9.418}, "sites": [["Ca", "3a", 0, 0, 0], ["Ca", "9b", 0.0314, 0.765, 0.323], ["Ca", "9b", 0.0687, 0.5063, 0.6496], ["Ca", "9b", 0.0949, 0.3951, 0.3061], ["Ca", "9b", 0.1741, 0.7697, 0.6484], ["Sc", "9b", 0.017, 0.8688, 0.6542], ["Sc", "9b", 0.1392, 0.0161, 0.3082], ["F", "3a", 0, 0, 0.412], ["F", "9b", 0.0133, 0.9067, 0.2238], ["F", "9b", 0.017, 0.8793, 0.888], ["F", "9b", 0.0318, 0.753, 0.578], ["F", "9b", 0.0376, 0.7555, 0.0692], ["F", "9b", 0.0702, 0.502, 0.8961], ["F", "9b", 0.0735, 0.5178, 0.3978], ["F", "9b", 0.0798, 0.185, 0.4741], ["F", "9b", 0.0872, 0.3836, 0.5581], ["F", "9b", 0.09, 0.392, 0.054], ["F", "9b", 0.0991, 0.0122, 0.6929], ["F", "9b", 0.1456, 0.0178, 0.0686], ["F", "9b", 0.1697, 0.7647, 0.3993], ["F", "9b", 0.1847, 0.1121, 0.4753], ["F", "9b", 0.1847, 0.7793, 0.8958]]}}, "values": {"formation_energy_eV_per_atom": -4.219, "energy_above_hull_meV_per_atom": 8, "cohesive_energy_eV_per_atom": 5.65, "band_gap_eV": 0.19, "gap_is_direct": true, "least_direct_gap_eV": 0.19, "density_g_per_cm3": 3.62, "volume_Å3_per_atom": 11.88, "magnetic_order": "ferromagnetic", "kind_of_order_is_decided_in_this_method": false, "net_moment_μB_per_formula_unit": 1.0, "dimensions_of_bonding": 3, "is_polar": true, "nearest_neighbours_Å": {"Sc–F": 2.08, "Ca–F": 2.29}, "neighbours": {"Ca1": "9 F (3 at 2.34, 3 at 2.39 and 3 at 2.64 Å)", "Ca2 and Ca4": "10 F at 2.34 to 2.81 Å", "Ca3 and Ca5": "8 F at 2.29 to 2.39 Å [CaF₈ cube]", "Sc1": "9 F (8 at 2.08 to 2.25 and 1 at 3.08 Å) [ScF₈ square antiprism]", "Sc2": "9 F at 2.09 to 2.49 Å", "F1": "6 Sc (3 at 2.49 and 3 at 3.08 Å)", "F2, F8 and F14": "2 Sc at 2.09 to 2.13 Å (129 to 137° apart) and 2 Ca at 2.62 to 2.81 Å", "F3, F4, F6, F7, F10, F12, F13 and F15": "1 Sc at 2.19 to 2.26 Å and 3 Ca at 2.29 to 2.46 Å", "F5 and F9": "4 Ca at 2.33 to 2.41 Å", "F11": "2 Sc at 2.08 and 2.10 Å (144° apart) and 1 Ca at 2.64 Å"}, "shortest_distances_of_other_pairs_Å": {"Ca–Sc": 3.61, "Ca–Ca": 3.78, "Sc–Sc": 3.82}, "lowest_mixture_of_other_formulas": [{"formula": "CaF2", "space_group": "Fm-3m", "share_of_atoms": 0.629, "formation_energy_eV_per_atom": -4.245, "structure_is_from": "the Materials Project"}, {"formula": "ScF3", "space_group": "Pm-3m", "share_of_atoms": 0.366, "formation_energy_eV_per_atom": -4.256, "structure_is_from": "the Materials Project"}, {"formula": "Sc", "share_of_atoms": 0.005}], "energy_above_that_mixture_meV_per_atom": 8}, "notes_on_the_results": {"notes": ["Through its 8 to 10 F, each Ca shares faces with 0 to 3 Sc, edges with 6 to 9 Ca and 0 to 3 Sc, and corners with 0 to 3 Ca and 0 to 3 Sc. Through its 9 F, Sc1 shares faces with 3 Ca, edges with 4 Ca and 4 Sc, and corners with 1 Ca and 1 Sc. Through its 9 F, Sc2 shares faces with 4 Ca, edges with 4 Ca and 4 Sc, and a corner with 1 Sc.", "The relaxed crystal is itself among the listed phases, one built by analogy with a form of Ca₁₃Y₆F₄₃.", "The magnetic order is undecided, since no order with opposed spins was tried.", "The band gap is direct, at the zone-boundary point k = (0, 1, 0.5). Both edges of the gap belong to the majority spin. Here k is in the reciprocal axes of the conventional cell.", "In r²SCAN, a gap as narrow as this crystal's is often half the real one, or less."]}, "run_times": {"relaxation_and_ground_state": ["The learned potential PET-MAD, first guess at the structure, which DFT may not use (62 atoms): 19 s on 4 vCPUs (AMD EPYC).", "r²SCAN single point, 6 runs (62 atoms): from 14 s (3×3×3 k-mesh, light settings) to 43 s (4×4×4 k-mesh, spin-polarised) on 16 vCPUs, summing to 3.0 min.", "r²SCAN relaxation, 3 runs (62 atoms): from 22 s (4×4×4 k-mesh, 2 steps) to 2.7 min (4×4×4 k-mesh, spin-polarised, 6 steps) on 16 vCPUs, summing to 3.6 min.", "r²SCAN single point with band energies, 2 runs (62 atoms, 4×4×4 k-mesh, spin-polarised): 3.5 min (bands at 30 k-points) and 4.9 min (bands at 57 k-points) on 16 vCPUs (Intel Xeon).", "Together these used 4.0 vCPU-hours."]}}